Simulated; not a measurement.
{"formula": "K3HSe2O8", "space_group": "C2/c", "property": "orbital make-up of the electronic states", "method": {"name": "r²SCAN, with Löwdin's projections of the states", "program": "our DFT code", "known_error": "In our tests on 61 crystals, our DFT code and VASP agreed within 0.05 eV on a centre and 1 point on a share nine times in ten, but another choice of orbitals often changes a share by 10 to 60% of itself, and typically moves a centre by 0.1 eV, or by 0.3 for an early metal's d and 0.7 for a metal's p."}, "notes": ["Our DFT code projects the states on free atoms' orbitals, made orthogonal by Löwdin's method, and our own script averages over energy, so counts and shares are approximate.", "A shell's centre is the mean energy of the middle 80% of its filled states, over all its element's atoms, and its marks are the means around their 10% and 90% points. Its count includes its share of the bonds, so a formally empty shell has one too.", "What a shell has below the lowest energy that is counted, as in the 2s bands of N, O and F, is left out, so its count can be short.", "Energies are from the valence-band top, and states are counted down to −12 eV, or −17 for K 3p. A shell may have gaps between its marks, so its centre is a mean and needn't be a level. Weight in a distant band can pull a mark far out, and the centre too.", "The shares of the highest filled and the lowest empty state are means over any states that are degenerate with them. Those within 0.3 eV can differ, since a flatter band nearby can outweigh that state.", "These states are calculated without spin–orbit coupling, which would split Se 4p.", "The remaining notes are on the crystal's structure and ground state.", "The gap in r²SCAN is typically 20 to 30% too narrow, by our tests."], "caution": "Some of these results are doubtful; see the notes after them.", "structure": {"cell": {"a": 14.928, "b": 5.904, "c": 10.088, "beta": 103.78}, "sites": [["K", "4e", 0, 0.2391, 0.25], ["K", "8f", 0.1947, 0.2662, 0.6518], ["H", "4a", 0, 0, 0], ["Se", "8f", 0.1166, 0.2293, 0.9612], ["O", "8f", 0.0015, 0.1739, 0.9364], ["O", "8f", 0.1287, 0.4624, 0.8808], ["O", "8f", 0.155, 0.2506, 0.1267], ["O", "8f", 0.1592, 0.0082, 0.9001]], "relaxed_in": "r²SCAN", "starting_structure": "a measured one from the Crystallography Open Database"}, "values": {"filled_shells": {"K 3p": {"electrons_per_atom": 6.0, "centre_eV": -10.72, "lower_mark_eV": -10.9, "upper_mark_eV": -10.5}, "H 1s": {"electrons_per_atom": 0.4, "centre_eV": -6.82, "lower_mark_eV": -9.4, "upper_mark_eV": -3.7}, "Se 4p": {"electrons_per_atom": 1.4, "centre_eV": -4.87, "lower_mark_eV": -6.1, "upper_mark_eV": -3.5}, "O 2p": {"electrons_per_atom": 4.9, "centre_eV": -1.87, "lower_mark_eV": -5.6, "upper_mark_eV": -0.2}}, "shares_within_0.3_eV_of_the_valence_band_top_percent": {"O 2p": 99, "the rest": 1}, "shares_within_0.3_eV_of_the_conduction_band_bottom_percent": {"O 2p": 31, "H 1s": 1, "the rest": 68}, "shares_of_the_highest_filled_state_percent": {"O 2p": 99, "the rest": 1}, "shares_of_the_lowest_empty_state_percent": {"O 2p": 28, "H 1s": 1, "the rest": 71}}, "ground_state": {"method": "r²SCAN", "program": "our DFT code", "energy_above_hull_meV_per_atom": 0, "magnetic_order": "none"}, "notes_on_the_results": {"notes": ["The highest energy at which K 3p holds most of the states is −10.45 eV, and the next band begins 0.90 eV above that.", "The rest of the states lies in shells that aren't named, such as most elements' outer s, or in no orbital, as between the atoms. At the conduction-band bottom it is so large that the named shells are a poor description. Most metals' empty p shells aren't projected on, so their neighbours' counts and shares take in part of that weight."]}, "run_times": {"this_property": ["Our DFT code, r²SCAN single point with density of states (28 atoms, 75 k-points, 600-point k-mesh for the density of states): 56 s on 16 vCPUs (AMD EPYC)."]}}